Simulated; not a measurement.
{"material": "Ho on 4H-SiC(000-1)", "family": "contacts to silicon carbide", "design": {"semiconductor": "4H-SiC", "face": "(000-1)", "contact": "Ho"}, "name": "Ho on 4H-SiC(000-1)", "semiconductor": "4H-SiC", "semiconductor_face": "(000-1)", "contact": "Ho", "contact_structure": "hcp", "contact_space_group": "P6_3/mmc", "spin": "none, so any magnetic order is left out", "terminating_element": null, "segregated_element": null, "method": "Periodic cells of alternating semiconductor and contact, each with two interfaces and its own orientation of the contact, which takes the strain. The learned potential PET-MAD chose each cell's endings and arrangement. Our DFT code then relaxed all but the semiconductor's middle in r²SCAN (PAW, 480 eV). A barrier joins r²SCAN's Fermi level to the bulk's HSE06 band edges through the electrostatic potential in that middle, with spin–orbit coupling in the valence edge. It is the named face's, and the interface energy is the mean of that face's and the opposite one's. The interface energy is against the bulk semiconductor and the strained contact, whose strain energy is the learned potential's, at the chemical potentials given, which are in the middle of any range that is left free, and against the pure element for any added atoms. That with no reservoir has each cell at the potentials that favour it least, of those that the two crystals allow. A relaxation has settled once its forces are under 0.12 eV/Å and the next step promises under 0.03 eV, or once they are under 0.35 eV/Å and two steps have gained under 0.03 eV.", "check_against_measurements": {"summary": "This method failed its comparison with measurements on such contacts. Against 8 published barriers of cleanly laid or reacted contacts on bare 6H-SiC, it was 0.39 eV off (root mean square), and 0.18 eV too high on average. Seven more, on oxygen-covered 3C-SiC, were 0.71 eV too low. Over all 15, the difference between two contacts was 0.51 eV off, which is worse than the 0.41 eV of predicting none, and had the right sign in only 12 of 23 pairs that differ by 0.2 eV or more. Most compounds, and interface energies, are unchecked. The calculated gaps are 0.11 to 0.14 eV under the measured ones in Hara's thesis (Kyoto University). So these values are this method's, and aren't known to be a real contact's.", "properties": {}}, "known_limit": "Where our DFT code holds a lanthanide's 4f shell in the core, it uses pslibrary's PAW files with an added f projector. That projector was set by agreement with VASP, so a repeat in VASP isn't wholly independent.", "notes": ["with one cell, the barrier is that of the arrangement found, and another search could give a different one", "on this polar face the barrier is rough, as the potential's slope in the semiconductor's middle is followed in a straight line to the face", "the 4f electrons of Ho are held in the core, as for a trivalent atom", "every interface is clean and at 0 K; the search lets the outer 3 to 4 Å of each crystal mix, which for a reactive metal can take up most or all of the contact, as that may be only 11 Å thick", "the search is short and can miss the lowest arrangement, and the barriers have no image lowering or band bending", "the k-mesh is shifted to leave out the zone's centre, so states at a band's very edge aren't sampled; a negative barrier means that the Fermi level lies in the band, and its size is rough", "VASP supplied the band edges' small steps from the k-mesh to the true extrema, and the spin–orbit shift", "the learned potential was given Y in place of Ho", "the search could add or remove outer atoms, so the element that meets the contact needn't be the one that usually ends this face"], "electron_barrier_eV": 2.19, "hole_barrier_eV": 0.94, "hse06_band_gap_eV": 3.14, "interface_energy_J_per_m2": 0.78, "interface_energy_with_no_reservoir_J_per_m2": 1.04, "values_are": "means over the cells", "cells_without_a_result": 0, "barrier_standard_error_eV": 0.27, "barrier_standard_error_is": "from the 0.27 eV by which such a contact's cells usually scatter", "chemical_potentials_against_the_elements_eV": {"Si": -0.36, "C": -0.36, "Ho": 0.0}, "cells": [{"contact_face": "(0001)", "contact_strains_percent": [-1.5, -1.5], "area_angstrom2": 32.8, "formula": "C28Ho15Si31", "electron_barrier_eV": 2.19, "hole_barrier_eV": 0.94, "interface_energy_J_per_m2": 0.78, "rough_electron_barrier_at_the_opposite_face_eV": 1.23, "k_mesh": [6, 6, 1], "largest_force_eV_per_angstrom": 0.091, "relaxation_settled": true, "thickest_mixed_layer_angstrom": 0.0, "contact_atoms": 15, "contact_atoms_over_3.6_angstrom_from_the_semiconductors": 9, "structure_from_the_learned_potential": {"lattice_angstrom": [[6.152, 0.0, 0.0], [3.076, 5.327, 0.0], [1.709, 1.808, 34.1]], "species": ["Ho", "Ho", "Ho", "Ho", "Ho", "Ho", "Si", "Si", "C", "C", "C", "C", "Si", "Si", "Si", "Si", "Si", "Si", "C", "C", "C", "C", "Si", "Si", "Si", "Si", "C", "C", "C", "C", "Si", "Si", "Si", "Si", "C", "C", "C", "C", "Si", "Si", "Si", "Si", "C", "C", "C", "C", "Si", "Si", "Si", "Si", "C", "C", "C", "C", "Si", "Si", "Si", "Si", "C", "C", "C", "C", "Si", "Si", "Si", "Ho", "Ho", "Ho", "Ho", "Ho", "Ho", "Ho", "Ho", "Ho"], "cartesian_positions_angstrom": [[6.481, 3.547, -13.437], [3.425, 1.733, -13.385], [0.312, -0.038, -13.414], [4.468, 3.594, -10.449], [1.253, 1.814, -10.628], [4.428, -0.245, -10.382], [6.189, 3.53, -7.929], [2.994, 3.527, -7.914], [6.216, 1.781, -7.228], [3.05, 1.78, -7.215], [4.599, 4.369, -7.297], [7.672, 4.507, -7.292], [1.568, 0.819, -7.9], [4.636, 1.011, -7.85], [3.066, 1.777, -5.333], [4.608, 4.417, -5.369], [6.172, 1.778, -5.339], [7.682, 4.463, -5.364], [4.618, 0.901, -4.724], [6.156, 3.557, -4.732], [1.541, 0.868, -4.722], [3.062, 3.558, -4.731], [4.614, 0.888, -2.832], [6.152, 3.552, -2.832], [1.538, 0.888, -2.832], [3.076, 3.552, -2.832], [0.0, 0.0, -2.209], [7.69, 2.664, -2.209], [6.152, 5.327, -2.209], [4.614, 2.664, -2.209], [0.0, 0.0, -0.315], [7.69, 2.664, -0.315], [6.152, 5.327, -0.315], [4.614, 2.664, -0.315], [4.614, 0.888, 0.315], [6.152, 3.552, 0.315], [1.538, 0.888, 0.315], [3.076, 3.552, 0.315], [4.614, 0.888, 2.203], [6.152, 3.552, 2.203], [1.538, 0.888, 2.203], [3.076, 3.552, 2.203], [3.076, 1.776, 2.826], [4.614, 4.44, 2.826], [6.152, 1.776, 2.826], [7.69, 4.44, 2.826], [3.076, 1.769, 4.722], [4.618, 4.442, 4.721], [6.151, 1.776, 4.733], [7.685, 4.442, 4.721], [4.612, 0.886, 5.361], [6.151, 3.554, 5.358], [1.539, 0.886, 5.36], [3.075, 3.55, 5.34], [3.074, 3.546, 7.215], [6.151, 3.596, 7.261], [1.573, 0.863, 7.265], [4.578, 0.865, 7.267], [4.614, 2.664, 7.838], [7.686, 2.662, 7.838], [-0.0, -0.008, 7.839], [3.076, -0.0, 7.931], [4.624, 2.712, 9.707], [7.678, 2.69, 9.706], [3.09, 5.252, 9.708], [3.087, 0.024, 10.442], [6.156, 1.757, 11.914], [3.077, 3.527, 11.942], [2.07, 1.724, 14.81], [5.149, 3.6, 14.802], [8.134, 5.329, 14.801], [6.135, 5.322, 17.722], [6.139, 1.78, 17.708], [3.07, 3.548, 17.717]]}, "structure_relaxed_in_r2scan": {"lattice_angstrom": [[6.152, 0.0, 0.0], [3.076, 5.327, 0.0], [1.765, 1.884, 33.455]], "species": ["Ho", "Ho", "Ho", "Ho", "Ho", "Ho", "Si", "Si", "C", "C", "C", "C", "Si", "Si", "Si", "Si", "Si", "Si", "C", "C", "C", "C", "Si", "Si", "Si", "Si", "C", "C", "C", "C", "Si", "Si", "Si", "Si", "C", "C", "C", "C", "Si", "Si", "Si", "Si", "C", "C", "C", "C", "Si", "Si", "Si", "Si", "C", "C", "C", "C", "Si", "Si", "Si", "Si", "C", "C", "C", "C", "Si", "Si", "Si", "Ho", "Ho", "Ho", "Ho", "Ho", "Ho", "Ho", "Ho", "Ho"], "cartesian_positions_angstrom": [[6.378, 3.489, -13.312], [3.364, 1.655, -13.14], [0.221, -0.155, -13.297], [4.407, 3.771, -10.22], [0.903, 1.712, -10.571], [4.408, -0.385, -10.22], [6.178, 3.52, -7.9], [2.938, 3.537, -7.882], [6.228, 1.779, -7.207], [3.043, 1.771, -7.236], [4.575, 4.344, -7.291], [7.638, 4.527, -7.271], [1.559, 0.788, -7.924], [4.66, 1.033, -7.865], [3.065, 1.773, -5.348], [4.6, 4.408, -5.366], [6.178, 1.777, -5.33], [7.67, 4.47, -5.355], [4.616, 0.905, -4.72], [6.149, 3.556, -4.725], [1.543, 0.863, -4.724], [3.052, 3.553, -4.733], [4.614, 0.888, -2.832], [6.152, 3.552, -2.832], [1.538, 0.888, -2.832], [3.076, 3.552, -2.832], [0.0, 0.0, -2.209], [7.69, 2.664, -2.209], [6.152, 5.327, -2.209], [4.614, 2.664, -2.209], [0.0, 0.0, -0.315], [7.69, 2.664, -0.315], [6.152, 5.327, -0.315], [4.614, 2.664, -0.315], [4.614, 0.888, 0.315], [6.152, 3.552, 0.315], [1.538, 0.888, 0.315], [3.076, 3.552, 0.315], [4.614, 0.888, 2.203], [6.152, 3.552, 2.203], [1.538, 0.888, 2.203], [3.076, 3.552, 2.203], [3.076, 1.776, 2.826], [4.614, 4.44, 2.826], [6.152, 1.776, 2.826], [7.69, 4.44, 2.826], [3.075, 1.772, 4.72], [4.617, 4.442, 4.72], [6.152, 1.776, 4.733], [7.685, 4.443, 4.719], [4.61, 0.887, 5.35], [6.152, 3.556, 5.349], [1.54, 0.886, 5.352], [3.075, 3.552, 5.332], [3.076, 3.554, 7.207], [6.151, 3.595, 7.252], [1.573, 0.868, 7.256], [4.576, 0.869, 7.254], [4.612, 2.667, 7.822], [7.69, 2.666, 7.822], [-0.003, 0.0, 7.823], [3.075, 0.0, 7.933], [4.592, 2.675, 9.682], [7.72, 2.684, 9.678], [3.062, 5.298, 9.681], [3.068, -0.002, 10.44], [6.164, 1.783, 11.835], [3.067, 3.548, 11.853], [2.066, 1.746, 14.652], [5.126, 3.619, 14.625], [8.121, 5.336, 14.631], [6.125, 5.312, 17.393], [6.108, 1.787, 17.388], [3.071, 3.566, 17.469]]}}], "notes_on_the_results": {"notes": ["the search could add or remove atoms at the chemical potentials given, as if from a reservoir, and the interface energy includes what that gained; had the two crystals been their only source, with pure elements left over, the same cells would give 1.04 J/m², or less if those elements reacted in turn"]}, "run_times": ["structure search with the learned potential PET-MAD (74 atoms): 488 s on 16 vCPUs (AMD EPYC).", "r²SCAN relaxation in our DFT code (74 atoms): 122 s on 16 vCPUs (AMD EPYC).", "r²SCAN single point in our DFT code (74 atoms): 174 s on 16 vCPUs (AMD EPYC)."]}